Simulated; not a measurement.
{"material": "amorphous Al₀.₈Ga₀.₂O₁.₅ on monolayer MoSe₂", "family": "amorphous insulators on monolayer channels", "design": {"channel": "MoSe2", "host": "Al", "guest": "Ga", "share": 0.2, "nitrogen": 0}, "what": "one periodic stack of amorphous Al₀.₈Ga₀.₂O₁.₅ and monolayer MoSe₂, with two interfaces", "formula": "Al48Ga12Mo12H8O94Se24", "method": "A stack is periodic, with one perfect trigonal prismatic sheet of 12 formula units between the two faces of a film of the insulator. The film was melted and quenched alone by the learned potential PET-MAD, with every mass set to 25 u, and four hydrogens on each face, which extra anions balance (two H₂O in an oxide). Restraints kept it within 21 Å, the anions apart, and each hydrogen on an anion near its face. That potential, with D3's dispersion, laid the sheet on the film and set the stack's height. Then r²SCAN+rVV10 relaxed its atoms for up to about eight steps at Γ, and r²SCAN at one other k-point lined up the sheet and the film's middle by the potentials at their atoms. The insulator's edges are medians over 6 cells of the glass alone, which PET-MAD quenched and r²SCAN relaxed. They are from PBE0 with 1/ε∞ of exact exchange, in one snapshot of PET-MAD's zero-point and 300 K vibrations. The sheet is cut from the 2H crystal, as r²SCAN+rVV10 relaxes that. Its edges are the free sheet's in HSE06, each moved as spin–orbit coupling moves r²SCAN's. The code is our DFT code, but for the crystal, the spin–orbit shifts and the glass's ε∞, which are VASP's.", "check_against_measurements": {"summary": "This method failed its check, against 20 barriers for holes by photoemission on MoS₂ and WS₂ of one or more layers. A change of insulator was 1.31 eV off (root mean square), where 0.5 was allowed and predicting no change gives 1.28. The values were 1.0 eV off, and the worst, one each of TiO₂ and ZnO, 2.5 eV. Three changes of channel on silica were 0.95 eV off, against 0.57. Six conduction edges by internal photoemission were from 0.4 eV too low to 1.4 eV too high. These figures are from before hydrogen was tethered to the anions in the melt. The channel's gap, which the barrier for electrons subtracts, is unchecked, as are the density, the permittivity and the bonds.", "properties": {}}, "caveats": ["The barriers rest on the dipoles of the film's faces, which the potential and the assumed amount of hydrogen set, and the standard errors leave that out. The potential feels no long-range field, and nothing keeps a film unpolarised. So a stack's barriers are for the film's middle, between faces whose own can differ by 2 eV. An insulator that is grown on a sheet may meet it quite differently, and its screening of the sheet's gap isn't included.", "A stack has a gap if r²SCAN gives it over 0.3 eV at its one k-point. The others are averaged in, and the mean is unsound if they are the majority.", "By our own rule, a cell is partly crystallised if its cations' strongest Bragg peak is over half a perfect crystal's. Glassy ones have 0.15 to 0.4 of it, and some lie between.", "The hybrid's gaps of these glasses can miss those of real films by about 2 eV either way. Silica's is 9.9 eV against a measured 8.9 (Afanas'ev and Stesmans, 2000).", "The quick quench leaves defects in some films, such as molecules of water, or silicon with under four anions."], "this_stack": {"electron_barrier_ev": 0.576, "hole_barrier_ev": 4.226, "r2scan_gap_at_one_k_point_ev": 1.986}, "mean_of_all_stacks": {"electron_barrier_ev": 1.09, "hole_barrier_ev": 3.712, "percent_with_a_gap": 100.0}, "partly_crystallised": false, "strongest_bragg_peak_of_the_cations": 0.188, "closest_pair_across_without_hydrogen": {"atoms": "Se–O", "angstrom": 2.94}, "hydrogens_on_no_anion": 0, "oxygens_with_two_or_more_hydrogens": 0, "quench_ps": 14.7, "structure_from_learned_potential": {"lattice_angstrom": [[11.46, 0.0, 0.0], [-5.73, 9.924, 0.0], [0.0, 0.0, 26.707]], "sites_fractional": [["Mo", 0.1729, 0.691, 0.062], ["Se", 0.8414, 0.3595, 0.0002], ["Se", 0.8391, 0.3563, 0.1236], ["Mo", 0.3393, 0.0242, 0.0605], ["Se", 0.0068, 0.6887, 0.999], ["Se", 0.0074, 0.6922, 0.1237], ["Mo", 0.1727, 0.1903, 0.0607], ["Se", 0.8405, 0.8571, 0.9981], ["Se", 0.8405, 0.8567, 0.1219], ["Mo", 0.3411, 0.5226, 0.0618], ["Se", 0.0062, 0.1913, 0.9988], ["Se", 0.0055, 0.1882, 0.1233], ["Mo", 0.5075, 0.8582, 0.0605], ["Se", 0.1743, 0.524, 0.0018], ["Se", 0.1736, 0.5234, 0.1238], ["Mo", 0.5067, 0.3572, 0.0611], ["Se", 0.173, 0.0242, 0.9983], ["Se", 0.1722, 0.0237, 0.1221], ["Mo", 0.6743, 0.6899, 0.0602], ["Se", 0.3404, 0.3572, 0.9992], ["Se", 0.3391, 0.3552, 0.1233], ["Mo", 0.84, 0.0235, 0.0605], ["Se", 0.5063, 0.6894, 0.9989], ["Se", 0.5081, 0.692, 0.1218], ["Mo", 0.6732, 0.1906, 0.0608], ["Se", 0.3387, 0.8562, 0.999], ["Se", 0.3414, 0.8584, 0.1224], ["Mo", 0.8406, 0.5248, 0.0618], ["Se", 0.5071, 0.1911, 0.9988], ["Se", 0.5056, 0.1894, 0.1228], ["Mo", 0.007, 0.8567, 0.0602], ["Se", 0.6745, 0.5228, 0.9988], ["Se", 0.6727, 0.5242, 0.123], ["Mo", 0.0059, 0.3559, 0.062], ["Se", 0.6738, 0.0247, 0.9984], ["Se", 0.6737, 0.024, 0.1225], ["O", 0.3674, 0.6446, 0.7088], ["Al", 0.3779, 0.1894, 0.3953], ["Al", 0.081, 0.3126, 0.4779], ["O", 0.2214, 0.294, 0.455], ["O", 0.9857, 0.3913, 0.4577], ["Al", 0.0305, 0.2575, 0.3115], ["O", 0.3813, 0.5638, 0.3131], ["O", 0.6296, 0.3263, 0.7101], ["Ga", 0.8451, 0.0887, 0.397], ["O", 0.9489, 0.1842, 0.7479], ["O", 0.6011, 0.0672, 0.6842], ["O", 0.1576, 0.2919, 0.3592], ["O", 0.5972, 0.6703, 0.2341], ["O", 0.6178, 0.8188, 0.6638], ["O", 0.3239, 0.2122, 0.5432], ["O", 0.8213, 0.2228, 0.9019], ["Al", 0.8095, 0.4396, 0.6981], ["Al", 0.148, 0.4718, 0.8265], ["Al", 0.0549, 0.0072, 0.6442], ["O", 0.7349, 0.8973, 0.4006], ["O", 0.424, 0.1089, 0.7523], ["O", 0.8837, 0.2237, 0.3492], ["O", 0.9848, 0.03, 0.3694], ["O", 0.1621, 0.9765, 0.6804], ["O", 0.7565, 0.6707, 0.8247], ["O", 0.7024, 0.3489, 0.4037], ["Al", 0.4936, 0.1387, 0.3223], ["O", 0.9807, 0.5972, 0.4636], ["Al", 0.5339, 0.6497, 0.6968], ["O", 0.9326, 0.4885, 0.3551], ["Al", 0.5533, 0.925, 0.6448], ["Al", 0.2858, 0.3701, 0.6547], ["O", 0.226, 0.4892, 0.4962], ["O", 0.5835, 0.3979, 0.8044], ["Al", 0.976, 0.8296, 0.5675], ["O", 0.0771, 0.0073, 0.5739], ["O", 0.4732, 0.4934, 0.5068], ["O", 0.6037, 0.7732, 0.483], ["O", 0.9369, 0.215, 0.6335], ["Al", 0.1122, 0.9095, 0.3857], ["Ga", 0.7126, 0.3672, 0.5743], ["O", 0.581, 0.7947, 0.3052], ["Al", 0.345, 0.465, 0.4633], ["Al", 0.0298, 0.5242, 0.414], ["Al", 0.8597, 0.2622, 0.7721], ["O", 0.3402, 0.2684, 0.7312], ["O", 0.5761, 0.4161, 0.568], ["O", 0.6951, 0.1596, 0.789], ["Al", 0.9326, 0.0226, 0.7496], ["O", 0.8669, 0.5332, 0.557], ["Ga", 0.3692, 0.8903, 0.3803], ["O", 0.9314, 0.5981, 0.6654], ["O", 0.523, 0.9338, 0.4931], ["O", 0.1049, 0.4267, 0.2945], ["O", 0.1507, 0.7058, 0.2863], ["Ga", 0.2592, 0.7045, 0.6832], ["O", 0.4711, 0.8135, 0.3962], ["Al", 0.7847, 0.8331, 0.6652], ["Al", 0.2177, 0.8785, 0.2836], ["O", 0.0488, 0.4744, 0.5611], ["O", 0.0551, 0.2403, 0.5395], ["Al", 0.5272, 0.8059, 0.5384], ["Al", 0.5061, 0.2947, 0.7561], ["O", 0.0111, 0.1262, 0.2738], ["O", 0.5688, 0.1774, 0.5875], ["O", 0.1722, 0.5634, 0.3775], ["O", 0.4178, 0.1656, 0.654], ["O", 0.2245, 0.3863, 0.8059], ["O", 0.3, 0.4497, 0.5917], ["O", 0.091, 0.7655, 0.5766], ["Al", 0.4868, 0.512, 0.5859], ["O", 0.6569, 0.6294, 0.3755], ["Al", 0.6041, 0.902, 0.4413], ["Al", 0.0023, 0.5978, 0.6049], ["O", 0.8278, 0.4936, 0.8679], ["O", 0.7136, 0.6939, 0.7064], ["Al", 0.6138, 0.1847, 0.4357], ["Ga", 0.5489, 0.0479, 0.7541], ["Al", 0.7263, 0.7469, 0.772], ["O", 0.3821, 0.9603, 0.3145], ["O", 0.6938, 0.0889, 0.4265], ["O", 0.374, 0.8559, 0.6455], ["O", 0.4165, 0.2326, 0.3337], ["Al", 0.0871, 0.5585, 0.3178], ["O", 0.1696, 0.6298, 0.6251], ["Ga", 0.5109, 0.6804, 0.3639], ["O", 0.5884, 0.6842, 0.5686], ["Al", 0.7927, 0.3182, 0.3501], ["O", 0.9745, 0.8997, 0.8594], ["Al", 0.453, 0.6725, 0.2632], ["Al", 0.5323, 0.0497, 0.539], ["Ga", 0.3748, 0.1224, 0.589], ["Al", 0.1621, 0.1841, 0.5646], ["O", 0.2376, 0.9547, 0.2264], ["O", 0.9034, 0.3586, 0.715], ["O", 0.4752, 0.3369, 0.4332], ["Al", 0.5974, 0.2118, 0.6581], ["O", 0.9212, 0.9949, 0.6838], ["O", 0.8084, 0.2909, 0.5347], ["Al", 0.8047, 0.8036, 0.3737], ["O", 0.1021, 0.0894, 0.7754], ["Ga", 0.9333, 0.2766, 0.5746], ["Al", 0.0721, 0.9304, 0.8055], ["O", 0.1158, 0.931, 0.3186], ["O", 0.8425, 0.8379, 0.3077], ["O", 0.352, 0.9685, 0.5584], ["Ga", 0.892, 0.6903, 0.4641], ["O", 0.1899, 0.2008, 0.6308], ["Ga", 0.9804, 0.6988, 0.7257], ["Al", 0.2508, 0.4696, 0.3552], ["Al", 0.0039, 0.9936, 0.3064], ["O", 0.9585, 0.8275, 0.7565], ["Al", 0.9914, 0.2807, 0.6913], ["O", 0.5503, 0.1958, 0.495], ["O", 0.7615, 0.349, 0.6375], ["Ga", 0.8999, 0.3913, 0.8764], ["Al", 0.1972, 0.2713, 0.7605], ["O", 0.4656, 0.0903, 0.3975], ["Al", 0.6552, 0.6622, 0.5083], ["O", 0.2087, 0.0783, 0.411], ["Al", 0.9343, 0.4609, 0.5102], ["O", 0.1957, 0.8907, 0.8154], ["Al", 0.7181, 0.8269, 0.2661], ["O", 0.8562, 0.7674, 0.5181], ["O", 0.8979, 0.8242, 0.6239], ["Al", 0.2527, 0.7964, 0.789], ["O", 0.1591, 0.7276, 0.732], ["O", 0.4303, 0.8663, 0.7714], ["O", 0.3852, 0.5324, 0.4038], ["O", 0.8444, 0.5399, 0.7563], ["O", 0.2606, 0.646, 0.809], ["O", 0.3575, 0.7005, 0.2216], ["Al", 0.4106, 0.6984, 0.7727], ["O", 0.7065, 0.567, 0.4647], ["Ga", 0.4836, 0.325, 0.5061], ["Al", 0.7509, 0.5115, 0.8153], ["O", 0.9725, 0.3841, 0.813], ["O", 0.6616, 0.2265, 0.3103], ["O", 0.7847, 0.9161, 0.7785], ["O", 0.5907, 0.9516, 0.5805], ["O", 0.7822, 0.9507, 0.2222], ["Al", 0.2308, 0.5404, 0.5592], ["O", 0.0944, 0.4808, 0.8892], ["Al", 0.1157, 0.1677, 0.408], ["O", 0.3476, 0.7174, 0.5548], ["O", 0.198, 0.8248, 0.3995], ["Al", 0.271, 0.805, 0.5875], ["O", 0.5432, 0.6689, 0.7674], ["O", 0.1687, 0.3494, 0.7019], ["O", 0.9783, 0.1571, 0.4443], ["O", 0.4664, 0.4993, 0.6565], ["Al", 0.3071, 0.1035, 0.7059], ["Al", 0.6331, 0.4726, 0.409], ["O", 0.9389, 0.7957, 0.4068], ["H", 0.2853, 0.9361, 0.2009], ["H", 0.6036, 0.6461, 0.2], ["H", 0.8642, 0.033, 0.2315], ["H", 0.2733, 0.6881, 0.2349], ["H", 0.7463, 0.1659, 0.8804], ["H", 0.1417, 0.5183, 0.9202], ["H", 0.9276, 0.9492, 0.863], ["H", 0.8348, 0.7415, 0.8436]]}, "structure_after_r2scan": {"lattice_angstrom": [[11.46, 0.0, 0.0], [-5.73, 9.924, 0.0], [0.0, 0.0, 26.707]], "sites_fractional": [["Mo", 0.2126, 0.7535, 0.0585], ["Se", 0.8804, 0.4196, 0.996], ["Se", 0.8799, 0.4191, 0.12], ["Mo", 0.3803, 0.087, 0.0577], ["Se", 0.0472, 0.7524, 0.9951], ["Se", 0.046, 0.7534, 0.1203], ["Mo", 0.2131, 0.2531, 0.0579], ["Se", 0.8803, 0.9198, 0.9951], ["Se", 0.8822, 0.9194, 0.1195], ["Mo", 0.3815, 0.5863, 0.0586], ["Se", 0.0461, 0.2519, 0.9955], ["Se", 0.0463, 0.252, 0.1204], ["Mo", 0.5463, 0.9189, 0.059], ["Se", 0.2154, 0.5877, 0.9976], ["Se", 0.2124, 0.5851, 0.1202], ["Mo", 0.5469, 0.4192, 0.0578], ["Se", 0.2141, 0.0873, 0.9952], ["Se", 0.2128, 0.0864, 0.1197], ["Mo", 0.7143, 0.7534, 0.0577], ["Se", 0.3804, 0.42, 0.9958], ["Se", 0.3804, 0.4189, 0.1205], ["Mo", 0.8799, 0.0857, 0.0579], ["Se", 0.547, 0.7534, 0.9961], ["Se", 0.5482, 0.7531, 0.1204], ["Mo", 0.7129, 0.2519, 0.0577], ["Se", 0.3803, 0.9194, 0.9962], ["Se", 0.3795, 0.9204, 0.1204], ["Mo", 0.881, 0.5869, 0.0578], ["Se", 0.5471, 0.2529, 0.9953], ["Se", 0.5468, 0.2527, 0.1201], ["Mo", 0.0474, 0.9193, 0.0571], ["Se", 0.7139, 0.5863, 0.9955], ["Se", 0.7137, 0.5864, 0.1199], ["Mo", 0.0463, 0.4181, 0.058], ["Se", 0.7109, 0.083, 0.9965], ["Se", 0.7141, 0.0866, 0.1207], ["O", 0.3593, 0.6285, 0.7084], ["Al", 0.3666, 0.1734, 0.3965], ["Al", 0.0708, 0.2974, 0.4786], ["O", 0.2114, 0.2798, 0.4553], ["O", 0.9761, 0.3767, 0.4582], ["Al", 0.0209, 0.2423, 0.3116], ["O", 0.3701, 0.5508, 0.313], ["O", 0.6202, 0.3122, 0.7104], ["Ga", 0.8357, 0.0723, 0.3967], ["O", 0.9393, 0.172, 0.7498], ["O", 0.5924, 0.0521, 0.6841], ["O", 0.1479, 0.2781, 0.3597], ["O", 0.5869, 0.6572, 0.2345], ["O", 0.6092, 0.8036, 0.6639], ["O", 0.3144, 0.1975, 0.5439], ["O", 0.8297, 0.2219, 0.9018], ["Al", 0.8003, 0.4252, 0.6989], ["Al", 0.1446, 0.4599, 0.8277], ["Al", 0.0476, 0.9933, 0.645], ["O", 0.7244, 0.8809, 0.401], ["O", 0.4181, 0.0932, 0.7526], ["O", 0.8738, 0.2086, 0.3493], ["O", 0.9743, 0.0172, 0.3694], ["O", 0.1539, 0.9614, 0.6815], ["O", 0.7433, 0.655, 0.825], ["O", 0.6921, 0.3337, 0.4048], ["Al", 0.4812, 0.1218, 0.3228], ["O", 0.9677, 0.5812, 0.4637], ["Al", 0.5266, 0.6333, 0.6966], ["O", 0.9215, 0.4723, 0.3557], ["Al", 0.544, 0.9091, 0.6453], ["Al", 0.2752, 0.3566, 0.6546], ["O", 0.2155, 0.4735, 0.4971], ["O", 0.5776, 0.3795, 0.8064], ["Al", 0.9667, 0.8147, 0.5685], ["O", 0.0699, 0.9924, 0.5744], ["O", 0.4626, 0.4789, 0.5072], ["O", 0.594, 0.7594, 0.4833], ["O", 0.9319, 0.2065, 0.6346], ["Al", 0.1005, 0.8939, 0.3868], ["Ga", 0.7021, 0.3526, 0.5752], ["O", 0.573, 0.7802, 0.3066], ["Al", 0.3345, 0.4511, 0.4637], ["Al", 0.0193, 0.5093, 0.4145], ["Al", 0.854, 0.2532, 0.7748], ["O", 0.3329, 0.2511, 0.7338], ["O", 0.5667, 0.4022, 0.5681], ["O", 0.6875, 0.1498, 0.7893], ["Al", 0.9219, 0.0106, 0.7506], ["O", 0.8564, 0.5185, 0.5572], ["Ga", 0.3567, 0.8742, 0.3816], ["O", 0.9227, 0.5829, 0.6656], ["O", 0.5144, 0.9211, 0.4933], ["O", 0.0961, 0.4125, 0.2959], ["O", 0.1378, 0.6916, 0.2878], ["Ga", 0.2499, 0.687, 0.6831], ["O", 0.4604, 0.799, 0.3967], ["Al", 0.7774, 0.8213, 0.6664], ["Al", 0.2061, 0.8639, 0.284], ["O", 0.0377, 0.4593, 0.5609], ["O", 0.0438, 0.2238, 0.5401], ["Al", 0.5176, 0.7921, 0.5385], ["Al", 0.4993, 0.2783, 0.7579], ["O", 0.0038, 0.1121, 0.2742], ["O", 0.5586, 0.1631, 0.5882], ["O", 0.1618, 0.5498, 0.378], ["O", 0.4084, 0.1497, 0.6549], ["O", 0.2181, 0.3711, 0.8074], ["O", 0.2893, 0.4367, 0.5923], ["O", 0.0816, 0.75, 0.5772], ["Al", 0.4764, 0.4973, 0.586], ["O", 0.6455, 0.6113, 0.3757], ["Al", 0.5942, 0.8875, 0.4414], ["Al", 0.9923, 0.5815, 0.6053], ["O", 0.8295, 0.4909, 0.8678], ["O", 0.7061, 0.6776, 0.7054], ["Al", 0.6036, 0.1687, 0.4365], ["Ga", 0.5438, 0.0337, 0.7543], ["Al", 0.7207, 0.7317, 0.7711], ["O", 0.3693, 0.9436, 0.3158], ["O", 0.6847, 0.0743, 0.4265], ["O", 0.3644, 0.8394, 0.6456], ["O", 0.4037, 0.2147, 0.3349], ["Al", 0.0759, 0.5437, 0.3182], ["O", 0.1606, 0.6126, 0.6247], ["Ga", 0.499, 0.6649, 0.3642], ["O", 0.5773, 0.6697, 0.5688], ["Al", 0.7821, 0.3021, 0.3512], ["O", 0.9617, 0.88, 0.858], ["Al", 0.4446, 0.6611, 0.2635], ["Al", 0.5224, 0.0357, 0.5397], ["Ga", 0.3644, 0.1072, 0.5901], ["Al", 0.152, 0.1687, 0.5649], ["O", 0.2228, 0.9431, 0.2281], ["O", 0.8949, 0.3459, 0.7166], ["O", 0.4651, 0.3218, 0.4338], ["Al", 0.5881, 0.1971, 0.6587], ["O", 0.9153, 0.9842, 0.6845], ["O", 0.7976, 0.2759, 0.5352], ["Al", 0.7919, 0.7857, 0.3736], ["O", 0.0911, 0.0741, 0.7761], ["Ga", 0.9232, 0.2627, 0.5753], ["Al", 0.063, 0.9154, 0.8054], ["O", 0.1047, 0.9152, 0.3201], ["O", 0.8326, 0.8225, 0.308], ["O", 0.3424, 0.9542, 0.5591], ["Ga", 0.8812, 0.6764, 0.465], ["O", 0.1822, 0.187, 0.631], ["Ga", 0.972, 0.6842, 0.7262], ["Al", 0.2391, 0.4555, 0.3546], ["Al", 0.9941, 0.9785, 0.3066], ["O", 0.9461, 0.81, 0.7577], ["Al", 0.9829, 0.2679, 0.6933], ["O", 0.5401, 0.1814, 0.4955], ["O", 0.7528, 0.334, 0.6381], ["Ga", 0.9041, 0.3921, 0.8791], ["Al", 0.191, 0.2564, 0.762], ["O", 0.4543, 0.0745, 0.3989], ["Al", 0.6446, 0.6479, 0.509], ["O", 0.1969, 0.063, 0.4121], ["Al", 0.9224, 0.4454, 0.5103], ["O", 0.1885, 0.8772, 0.8137], ["Al", 0.7083, 0.8127, 0.2664], ["O", 0.846, 0.7535, 0.5191], ["O", 0.8902, 0.8119, 0.6248], ["Al", 0.2465, 0.7821, 0.7885], ["O", 0.1511, 0.7118, 0.7319], ["O", 0.4241, 0.8515, 0.7704], ["O", 0.3736, 0.5179, 0.4041], ["O", 0.8342, 0.5262, 0.7565], ["O", 0.2562, 0.6332, 0.8088], ["O", 0.3551, 0.701, 0.2237], ["Al", 0.405, 0.6837, 0.7722], ["O", 0.696, 0.5526, 0.4654], ["Ga", 0.473, 0.3101, 0.5067], ["Al", 0.7438, 0.4986, 0.8162], ["O", 0.9701, 0.3776, 0.8142], ["O", 0.6497, 0.2102, 0.312], ["O", 0.7688, 0.8991, 0.7743], ["O", 0.581, 0.9371, 0.5808], ["O", 0.7687, 0.9372, 0.2232], ["Al", 0.2201, 0.5267, 0.5599], ["O", 0.0968, 0.4733, 0.8906], ["Al", 0.1053, 0.1537, 0.4082], ["O", 0.3377, 0.7035, 0.5542], ["O", 0.1866, 0.8105, 0.4019], ["Al", 0.2616, 0.7904, 0.5876], ["O", 0.5353, 0.651, 0.7665], ["O", 0.1605, 0.3328, 0.7032], ["O", 0.9679, 0.1424, 0.4447], ["O", 0.4565, 0.4827, 0.6565], ["Al", 0.2993, 0.0878, 0.7073], ["Al", 0.6228, 0.4573, 0.4097], ["O", 0.9269, 0.781, 0.4074], ["H", 0.2713, 0.9335, 0.2006], ["H", 0.5953, 0.6329, 0.2006], ["H", 0.8514, 0.02, 0.2307], ["H", 0.2669, 0.6825, 0.2344], ["H", 0.7391, 0.1681, 0.8893], ["H", 0.1482, 0.526, 0.9192], ["H", 0.9577, 0.9438, 0.88], ["H", 0.8189, 0.7258, 0.8449]]}, "definitions": "The barrier for holes is the channel's valence edge less the insulator's, and that for electrons is the insulator's conduction edge less the channel's. By our own rule, the glass's valence edge passes over one filled level for every 20 anions, which in oxides usually puts it 0.2 to 0.7 eV under the highest, and with nitrogen can put it further. Its conduction edge passes over up to as many empty levels that are spread over fewer than ten atoms.", "run_times": ["r²SCAN and HSE06 on the channel in our DFT code, 2 runs (3 to 12 atoms): 10 to 58 s each on 16 vCPUs (AMD EPYC).", "melt, quench and vibrations of the glass with PET-MAD, 6 runs (125 atoms): 2,874 to 4,564 s each on 4 vCPUs (AMD EPYC).", "r²SCAN relaxation of the glass in our DFT code, 6 runs (125 atoms): 117 to 201 s each on 16 vCPUs (AMD EPYC).", "levels of the glass in our DFT code, once with HSE06 and twice with dielectric-dependent PBE0, 6 runs (125 atoms): 174 to 413 s each on 16 vCPUs (AMD EPYC, Intel Xeon).", "melt and quench of the film with PET-MAD, 16 runs (162 atoms): 1,390 to 3,641 s each on 4 vCPUs (AMD EPYC, Intel Xeon).", "relaxation of the sheet on the film with PET-MAD and D3, 16 runs (198 atoms): 428 to 922 s each on 4 vCPUs (AMD EPYC, Intel Xeon).", "r²SCAN+rVV10 relaxation of the stack in our DFT code, 16 runs (198 atoms): 62 to 133 s each on 16 vCPUs (AMD EPYC)."]}